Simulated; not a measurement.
{"formula": "SrVSbO6", "space_group": "P-31c", "property": "electric field gradients and quadrupole couplings", "method": {"name": "r²SCAN", "program": "dft", "known_error": "In our tests on 74 crystals, 83 quadrupole couplings of various elements lay typically 10% from the measured ones, and within 25% four times in five, though small ones can be far off."}, "notes": ["The gradients are for atoms at rest. Vzz is the tensor's principal value of largest size. A coupling is the size of eQVzz/h, for the isotope's tabulated quadrupole moment Q (Stone, IAEA, INDC(NDS)-0833, 2021).", "Spin–orbit coupling is left out, which can move the gradients at and beside Sb. In our tests it moved some heavy elements' by next to nothing, and Bi's in Bi₂Se₃ by over half.", "The remaining notes are on the crystal's structure and ground state.", "In our tests on thirteen oxides of pentavalent V, the gap in r²SCAN was from 13% narrower than the measured one to 30% wider, and more often wider."], "structure": {"cell": {"a": 5.16, "c": 10.686}, "sites": [["Sr", "2b", 0, 0, 0], ["V", "2c", "1/3", "2/3", 0.25], ["Sb", "2d", "2/3", "1/3", 0.25], ["O", "12i", 0.0142, 0.393, 0.149]], "relaxed_in": "r²SCAN", "starting_structure": "a calculated one from the Alexandria database"}, "values": {"sites": {"Sr": {"Vzz_1e21_V_per_m2": -2.71, "asymmetry": 0.0, "isotope": "87Sr", "quadrupole_coupling_size_MHz": 20.0, "highest_NQR_line_MHz": 3.33}, "V": {"Vzz_1e21_V_per_m2": 0.102, "asymmetry": 0.0, "isotope": "51V", "quadrupole_coupling_size_MHz": 0.128, "highest_NQR_line_MHz": 0.028}, "Sb": {"Vzz_1e21_V_per_m2": 1.75, "asymmetry": 0.0, "Vzz_axis": "along c", "isotope": "121Sb", "quadrupole_coupling_size_MHz": 23.0, "highest_NQR_line_MHz": 6.91}, "O": {"Vzz_1e21_V_per_m2": 5.13, "asymmetry": 0.45, "isotope": "17O", "quadrupole_coupling_size_MHz": 3.18, "highest_NQR_line_MHz": 0.919}}}, "ground_state": {"method": "r²SCAN", "program": "dft", "energy_above_hull_meV_per_atom": 82, "magnetic_order": "none"}, "notes_on_the_results": {"notes": ["By Löwdin's projections, Sb's p orbital along the axis of Vzz holds 0.57 electrons, and the two across it 0.58 each on average. These counts move charge from anions to cations, so they compare only between sites with like neighbours, and to about 0.03 electron. In our tests an imbalance of under 0.2 electron followed the gradient poorly."]}, "run_times": {"this_property": ["r²SCAN single point with electric field gradients (18 atoms, 196 k-points): 12 s on 4 vCPUs (AMD EPYC).", "r²SCAN single point (18 atoms, 196 k-points): 18 s on 4 vCPUs (AMD EPYC).", "Together these used 2.0 vCPU-minutes."]}}